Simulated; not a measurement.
{"material": "amorphous Si₄₉C₄₀N₁₁ at 2.800 g/cm³", "nominal_atomic_percent": {"C": 40.0, "N": 11.0, "Si": 49.0}, "how_its_cells_were_made": "Learned potentials (NEPs) cooled 6 melts of about 100 atoms (starting temperature 3800 to 4300 K) at 9.1 to 560 K/ps, at the stated density. Of several coolings of each, the amorphous one of lowest energy was annealed by the learned potential PET-MAD. The amorphous ones were 1 from NEP89 and 5 from the NEP fitted to PBEsol. VASP, in r²SCAN+rVV10 without spin, then relaxed each glass's atoms at 0 K. Springs hindered gas molecules from forming while it was hot. The density is an input. So fast a quench leaves far more dangling bonds than a real film has, and the composition may really crystallise or unmix.", "cell": "Number 5 of 6. One cell's values scatter about the glass's.", "atoms_in_the_cell": {"C": 39, "N": 10, "Si": 48}, "structure": {"method": "A learned potential's quench, last relaxed in r²SCAN+rVV10 by our DFT code.", "cubic_cell_side_angstrom": 10.508, "positions_angstrom": {"C": [[10.06, 6.56, 0.85], [9.83, 4.17, 3.12], [3.42, 9.78, 2.14], [1.71, 0.77, 7.64], [8.18, 1.58, 8.4], [7.79, 8.79, 1.49], [1.05, 9.87, 4.87], [2.49, 4.94, 3.66], [8.55, 1.15, 2.38], [2.43, 2.43, 5.69], [6.08, 0.36, 10.3], [2.96, 5.32, 6.45], [8.19, 7.3, 7.07], [3.21, 1.28, 10.5], [6.44, 9.56, 7.63], [7.58, 5.82, 1.32], [0.25, 9.27, 1.84], [4.2, 8.18, 5.44], [0.25, 1.18, 10.37], [5.23, 7.26, 2.51], [10.48, 5.44, 5.95], [8.53, 5.0, 8.73], [2.72, 6.89, 0.98], [6.43, 9.58, 4.13], [4.37, 2.39, 1.94], [5.08, 2.11, 7.68], [6.23, 3.42, 10.04], [1.55, 4.09, 0.81], [0.8, 3.66, 8.35], [5.79, 5.36, 7.23], [3.7, 4.55, 9.34], [10.14, 2.22, 5.71], [1.31, 1.79, 2.78], [9.17, 3.5, 0.34], [9.09, 7.26, 3.91], [6.07, 6.99, 9.77], [5.24, 3.44, 4.87], [1.24, 6.28, 8.89], [2.2, 9.23, 9.96]], "N": [[4.6, 0.5, 5.71], [8.04, 4.81, 5.36], [3.91, 7.56, 8.29], [1.53, 8.5, 7.09], [9.21, 9.16, 9.4], [5.23, 9.66, 10.14], [6.93, 3.45, 2.33], [9.41, 10.11, 6.87], [4.59, 5.01, 1.19], [7.34, 1.41, 5.55]], "Si": [[7.19, 0.83, 3.84], [2.97, 1.16, 1.99], [6.58, 7.36, 1.14], [10.31, 5.27, 7.91], [4.3, 6.2, 10.16], [1.15, 1.33, 4.6], [1.17, 3.8, 2.63], [0.38, 3.07, 10.19], [8.77, 1.24, 6.58], [2.29, 4.87, 8.21], [6.41, 0.81, 8.45], [10.19, 9.03, 3.69], [2.0, 8.68, 1.28], [3.42, 1.28, 6.79], [9.63, 4.0, 5.02], [5.43, 8.48, 8.87], [5.69, 1.89, 5.92], [3.71, 9.97, 0.27], [9.16, 5.95, 2.52], [7.68, 0.12, 0.94], [0.65, 9.93, 6.72], [6.41, 4.6, 5.68], [4.3, 6.6, 6.75], [6.32, 4.49, 1.12], [2.15, 7.93, 8.59], [8.9, 6.45, 5.63], [1.66, 5.99, 5.2], [10.49, 0.71, 1.75], [5.52, 9.52, 5.85], [3.78, 6.11, 2.35], [5.08, 1.89, 0.25], [5.72, 2.61, 3.2], [2.26, 8.37, 5.47], [4.78, 8.74, 3.39], [1.77, 0.5, 9.51], [8.63, 3.02, 2.08], [9.15, 0.44, 9.69], [3.4, 3.74, 0.58], [8.39, 8.94, 7.75], [3.34, 3.97, 5.11], [9.45, 8.41, 0.61], [1.02, 2.44, 6.99], [1.25, 5.96, 0.28], [5.18, 3.85, 8.5], [8.86, 5.36, 0.06], [8.01, 3.22, 9.39], [7.93, 8.71, 3.41], [7.2, 6.2, 8.19]]}}, "density": {"method": "It's an input.", "g_per_cm3": 2.8}, "pressure": {"method": "The static pressure at that density, in r²SCAN+rVV10 by our DFT code.", "known_error": "It was within 1.5 GPa of VASP's in 19 films. It depends on the quench, and isn't a prediction of a deposited film's stress.", "caution": "Some of these results are doubtful; see the notes after them.", "gpa": -11.2, "notes_on_the_results": {"caution": ["At this density the quenched network is strongly stretched, so the values below aren't those of a film that is free of stress."]}}, "thermal_conductivity": {"method": "Calculated by the harmonic theory of Allen and Feldman, in r²SCAN+rVV10 without spin, by our plane-wave PAW DFT code. That relaxed the cell's atoms again at its volume, to 0.003 eV/Å, and found its force constants by perturbation theory, at 500 eV and the k-point (¼, ¼, ¼). They were interpolated to 4×4×4 wavevectors, with the long-ranged forces of the Born charges. A mode's diffusivity sums its couplings to the others by the heat flux, and we gave that sum's delta function a Gaussian's standard deviation of 1.8 meV, which is four spacings of the lower half of the modes. The modes have Bose–Einstein statistics, and the structure is frozen at every temperature. Anharmonicity, the long free paths of sound waves, any electrons' heat and a film's interfaces are left out.", "known_error": "It failed its check, and can read far too low. For 17 films of silicon nitride, silicon and carbon at room temperature, it gave a median 0.7 of the measured value, and 0.4 to 1.0 for eight in ten. It told them apart no better than one constant does. Hydrogenated silicon came out at a third of the measured value, and a bulk diamond-like carbon at under a tenth. Three carbon films read 0.8 to 1.5 at room temperature, and 0.4 to 0.9 at 100 K.", "cautions": ["Some of these results are doubtful; see the notes after them."], "at_300_k_w_per_m_k": 1.41, "along_x_y_and_z_at_300_k_w_per_m_k": [1.51, 1.44, 1.28], "by_temperature_w_per_m_k": {"100 K": 0.555, "150 K": 0.887, "200 K": 1.13, "250 K": 1.29, "300 K": 1.41, "400 K": 1.56, "500 K": 1.64, "600 K": 1.69}, "notes_on_the_results": {"cautions": ["In this cell, halving or doubling the Gaussian changes the value at 300 K by 14%.", "In this cell, halving or doubling the Gaussian changes the value at 100 K by 29%."]}}, "dielectric_response": {"method": "Perturbation theory in r²SCAN+rVV10 by our DFT code, on a shifted 2×2×2 mesh, with the ions' part from the harmonic modes at Γ. One soft mode can dominate that part in a cell.", "known_error": "These weren't checked against measurements, and defect levels in a quenched cell's gap can inflate them. In 16 cells the electronic constant was a median 7% above that of a method in VASP, and the static one 11%.", "electronic_dielectric_constant": 7.29, "static_dielectric_constant": 13.1, "mean_born_charges_e": {"C": -2.59, "N": -2.93, "Si": 2.71}}, "run_times": ["r²SCAN+rVV10 relaxation, perturbation theory with a field and Allen–Feldman sums in our DFT code (97 atoms): 524 s on 16 vCPUs (AMD EPYC)."]}